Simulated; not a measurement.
{"series": "adsorption of a growth species, as the face changes (reaction: InCH₃(g) → InCH₃*; crystal: AlN; cover: none)", "what_changes": "the face", "about": "These values are gathered from the members' own records, and the series may have further members that aren't given here. A pair of members is compared in the methods that have both. The methods disagree on it if two put it in opposite orders, each by more than any stated margin, and it's otherwise too close to tell if one is within that margin. Signs are counted likewise. A percentage is null where the mean size is within the margin. Agreement between methods doesn't show that they're right.", "quantities": [{"quantity": "the adsorption energy, in eV", "methods_and_checks": ["Plane-wave PAW DFT on slabs in the DFT code, with no zero-point terms. A learned potential proposed the structures, r²SCAN+rVV10 converged them, and any other method is a single point on those. This sort of step hasn't been checked against measurements. Where 17 of our saddles' energies from the gas were set against experiments, mostly for small molecules on silicon and metals, r²SCAN+rVV10 was off by 0.38 eV on average (70% of their mean size), and too low in 16. On the same structures the error was 0.30 eV (55%) in rev-vdW-DF2, 0.28 eV (51%) in RPBE. RPBE has no dispersion term, so can put a state that dispersion binds, as it does a large adsorbed molecule, far too high. The methods' agreement is therefore also counted without it."], "members": [{"member": "(000-1)-2×2 with metal adatoms", "note": "Its value was withheld."}, {"member": "(0001)-2×2 with metal adatoms", "r²SCAN+rVV10": -2.57, "HSE06-D3(BJ)": -2.77, "rev-vdW-DF2": -2.27, "RPBE": -1.75}, {"member": "(10-10)", "r²SCAN+rVV10": -2.19, "HSE06-D3(BJ)": -2.29, "rev-vdW-DF2": -1.89, "RPBE": -1.37, "ωB97M-V": -2.08}], "agreement": {"margin": 0.03, "all methods but RPBE": {"on_each_member's_sign": {"agree": 2, "disagree": 0}, "on_each_pair's_order": {"agree": 1, "disagree": 0}}, "all methods": {"on_each_member's_sign": {"agree": 2, "disagree": 0}, "on_each_pair's_order": {"agree": 1, "disagree": 0}}, "HSE06-D3(BJ) against r²SCAN+rVV10": {"on_each_member's_sign": {"agree": 2, "disagree": 0}, "on_each_pair's_order": {"agree": 1, "disagree": 0}, "mean_difference": -0.15, "mean_absolute_difference_as_percent_of_the_mean_size": 6.3, "mean_absolute_difference_in_changes_between_members_as_percent_of_their_mean_size": 26.3}, "rev-vdW-DF2 against r²SCAN+rVV10": {"on_each_member's_sign": {"agree": 2, "disagree": 0}, "on_each_pair's_order": {"agree": 1, "disagree": 0}, "mean_difference": 0.3, "mean_absolute_difference_as_percent_of_the_mean_size": 12.6, "mean_absolute_difference_in_changes_between_members_as_percent_of_their_mean_size": 0.0}, "RPBE against r²SCAN+rVV10": {"on_each_member's_sign": {"agree": 2, "disagree": 0}, "on_each_pair's_order": {"agree": 1, "disagree": 0}, "mean_difference": 0.82, "mean_absolute_difference_as_percent_of_the_mean_size": 34.5, "mean_absolute_difference_in_changes_between_members_as_percent_of_their_mean_size": 0.0}}}]}